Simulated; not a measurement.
{"material": "amorphous Si₃N₄", "defect": "Ge in place of Si", "method": "These results are calculated by density functional theory, in the hybrid HSE06 unless a key names another functional. The film is modelled by 6 periodic cells, with no surface, which were chosen from 32 for a low energy, a wide gap and few dangling bonds. First learned NEP potentials quenched them from the melt at about 20 K/ps and a chosen density, with springs against gas molecules, and the learned PET-MAD-S 1.6 annealed those. r²SCAN then aged each by keeping whichever of over 100 local disturbances lowered it, and r²SCAN+rVV10 relaxed it to zero stress. Plain r²SCAN then relaxed its atoms once more. Each site is a random Si atom of a cell. The film only relaxes about the defect, and isn't melted or annealed with it, so an impurity that was there during growth may be bonded otherwise. Our plane-wave PAW DFT code relaxed each charge at fixed volume and spin, first in r²SCAN (500 eV) from distorted starts and from the neighbouring charges' structures, and then in HSE06 (450 eV) from the best of those, at Γ. Spin–orbit coupling and zero-point motion are left out. Charged cells have Kumagai and Oba's correction, and vertical levels that of Gake et al., both in our own code, with the film's dielectric constants from perturbation theory in r²SCAN, at Γ in one to three of its cells.", "known_error": "In our tests, mostly on vacancies, H and main-group guests in oxides and nitrides, a site's thermodynamic level in HSE06 moved by 0.05 eV in VASP at the same structures (root mean square), by 0.2 in a cell four times as large, and by 0.2 with 60% more starts, which moved a mean of six sites by 0.1. Most hardly moved, and a few by 1 eV or more. Those starts moved HSE06's vertical levels by 0.4 eV, and formation energies in both HSE06 and r²SCAN by 0.2, apart from two sites in Si₃N₄. Where we compared them, HSE06's gaps of such cells lay from about 1.5 eV under measured ones (SiO₂ and AlN) to about 1 over (Nb₂O₅), so whether a level near an edge is in a real film's gap isn't settled.", "check_against_measurements": "We found no measured level of an identified defect in an amorphous nitride. In HSE06, eleven vertical levels in amorphous oxides were 0.9 eV from measured absorption, photoemission and detrapping energies (root mean square), which misses our bar of 0.6, though an absorption also has the attraction that these leave out. The error in a change was 1.2 eV, against 2.1 for predicting none. HSE06's thermodynamic levels in two silicate glasses failed against redox potentials in melts: under 80% of pairs were in order, and changes were worse than predicting none. A melt compensates each charge and these cells don't, and the errors follow the defect's charge, by about 1 eV for each unit.", "definitions": "A level is the Fermi level at which two relaxed charges are equal in energy, whatever barrier lies between them. A vertical level keeps the atoms of its first charge, and has no attraction between electron and hole. Each method's edges are its own highest filled and lowest empty levels of the same cell with nothing added. They can be tail states, and they and the film's own traps can lie on the miscoordinated atoms that a fast quench leaves. U is the level at which a charge gains an electron less that at which it loses one. It is given only at sites where every carrier is on or beside the defect, and the spin on the Ge changes in both steps with no bond between anions made or broken, so its mean needn't be the difference of the mean levels. A carrier counts as spread if under about half of it lies in a sphere of 15 atoms' volume. So small a cell can't hold a shallow, hydrogen-like state. A state with no unpaired electron is spin-restricted. Each method has its own state of each charge, which is the lowest that it found, except that one with a spread carrier has to be 0.7 eV lower to count, and one with a carrier trapped elsewhere 0.5 eV. Charges that weren't tried can be lower, as the film itself can trap further carriers. A bond is any contact within 0.45 Å of the covalent radii's sum that no third atom bridges at over 80°. Formation energies have the Fermi level at the method's own valence edge, and exchange atoms with Ge and Si. They leave out what the glass itself gained, where undoing the defect shows a gain. If the Ge held all the change, its formal valence would be the charge plus 4. An atom's spin or share is that in its Voronoi cell.", "charges_tried": ["+1", "0", "−1", "−2"], "site": "6 of 6", "place_angstrom": [10.43, 7.3, 2.68], "bonds_of_the_Si_that_was_there_in_r2scan": "N at 1.62, N at 1.72, N at 1.75, N at 1.78 Å", "the_host_cells_atoms_by_number_of_bonds_in_r2scan": {"N": {"2": 1, "3": 60, "4": 3}, "Si": {"4": 46, "5": 2}}, "structure_before_relaxing_made_from_the_r2scan_host": {"lattice_angstrom": [[10.866, -0.088, 0.295], [-0.088, 10.494, 0.04], [0.295, 0.04, 10.724]], "positions_angstrom": {"N1": [0.56, 8.47, 8.02], "N2": [6.77, 1.31, 4.65], "N3": [5.46, 4.02, 6.15], "N4": [11.08, 0.32, 6.67], "N5": [6.6, 5.44, 7.87], "N6": [0.58, 2.93, 6.94], "N7": [1.44, 10.17, 0.39], "N8": [7.88, 6.0, 10.3], "N9": [8.5, 2.17, 2.71], "N10": [9.16, 0.1, 4.57], "N11": [7.4, 5.54, 5.11], "N12": [8.8, 4.0, 6.97], "N13": [10.14, 1.67, 0.5], "N14": [2.56, 9.46, 6.2], "N15": [0.53, 8.18, 5.36], "N16": [10.78, 8.97, 2.85], "N17": [2.85, 3.93, 5.92], "N18": [7.27, 5.29, 2.46], "N19": [3.77, 9.6, 8.88], "N20": [6.74, 8.08, 8.52], "N21": [9.9, 2.83, 4.82], "N22": [2.49, 5.02, 10.79], "N23": [3.82, 8.86, 0.98], "N24": [2.73, 0.16, 2.77], "N25": [8.17, 10.1, 2.03], "N26": [4.64, 6.51, 2.17], "N27": [5.17, 9.72, 3.69], "N28": [9.37, 2.07, 8.68], "N29": [5.74, 4.02, 1.01], "N30": [5.74, 1.39, 2.04], "N31": [5.2, 10.49, 7.02], "N32": [3.22, 2.82, 1.86], "N33": [2.08, 2.42, 10.16], "N34": [2.97, 1.57, 7.5], "N35": [4.16, 4.04, 8.75], "N36": [0.48, 3.46, 2.01], "N37": [10.99, 0.88, 2.86], "N38": [0.36, 0.39, 8.91], "N39": [8.87, 3.8, 0.54], "N40": [10.94, 6.4, 10.22], "N41": [3.0, 8.14, 3.52], "N42": [2.31, 6.0, 8.01], "N43": [2.71, 6.46, 5.18], "N44": [4.73, 4.79, 3.91], "N45": [5.19, 7.09, 4.96], "N46": [8.89, 6.88, 6.83], "N47": [2.33, 7.55, 10.11], "N48": [9.02, 7.32, 1.6], "N49": [9.65, 6.61, 4.09], "N50": [7.03, 9.1, 5.88], "N51": [7.68, 1.71, 10.8], "N52": [6.64, 2.66, 8.36], "N53": [9.05, 9.47, 7.54], "N54": [0.88, 6.53, 1.98], "N55": [0.31, 5.39, 5.89], "N56": [9.08, 8.6, 9.98], "N57": [6.46, 8.27, 0.68], "N58": [6.57, 10.36, 9.38], "N59": [4.82, 1.87, 10.21], "N60": [4.96, 6.52, 9.99], "N61": [7.26, 7.85, 3.43], "N62": [4.25, 1.96, 4.33], "N63": [1.7, 2.18, 4.42], "N64": [8.2, 1.24, 6.52], "Si65": [0.89, 9.34, 6.56], "Si66": [2.95, 9.13, 10.43], "Si67": [10.32, 6.74, 5.67], "Si68": [1.88, 3.47, 0.88], "Si69": [6.73, 0.32, 6.06], "Si70": [2.07, 5.41, 6.33], "Si71": [3.76, 9.37, 2.68], "Si72": [5.75, 5.49, 5.22], "Si73": [10.85, 1.45, 8.01], "Si74": [4.27, 3.53, 5.05], "Si75": [6.41, 1.53, 9.67], "Si76": [9.79, 2.87, 1.7], "Si77": [5.62, 3.99, 7.84], "Si78": [1.17, 6.35, 0.41], "Si79": [3.48, 2.45, 9.13], "Si80": [1.11, 10.22, 2.11], "Si81": [9.62, 10.22, 3.07], "Si82": [3.46, 5.54, 9.41], "Si83": [9.39, 6.96, 10.65], "Si84": [1.24, 7.14, 8.8], "Si85": [5.44, 9.52, 8.44], "Si86": [6.53, 6.42, 9.26], "Si87": [8.01, 6.3, 3.68], "Si88": [8.48, 1.75, 4.43], "Si89": [5.54, 5.07, 2.37], "Si90": [2.92, 1.78, 3.28], "Si91": [7.44, 4.7, 0.83], "Si92": [7.69, 8.43, 1.91], "Si93": [6.12, 8.46, 4.52], "Si94": [4.84, 7.47, 0.77], "Si95": [11.19, 2.34, 3.77], "Si96": [7.95, 5.44, 6.74], "Si97": [9.18, 2.37, 10.31], "Si98": [4.79, 2.54, 1.08], "Si99": [10.35, 3.78, 6.24], "Si100": [3.87, 6.66, 3.83], "Si101": [8.17, 2.56, 7.61], "Si102": [7.41, 8.99, 9.97], "Si103": [7.93, 8.29, 7.11], "Si104": [7.45, 1.14, 1.7], "Si105": [10.16, 9.35, 8.9], "Si106": [2.25, 8.09, 5.03], "Si107": [3.48, 10.44, 7.3], "Si108": [5.49, 0.96, 3.66], "Si109": [2.04, 2.47, 6.17], "Si110": [0.99, 1.05, 10.33], "Si111": [9.46, 0.06, 6.2], "Ge112": [10.43, 7.3, 2.68]}}, "gap_in_hse06_ev": 3.91, "gap_in_r2scan_ev": 3.02, "levels": [{"charges": "+1/0", "above_valence_edge_in_hse06_ev": 0.38, "below_conduction_edge_in_hse06_ev": 3.53, "above_valence_edge_in_r2scan_ev": -0.1, "notes_on_hse06": ["Here the spin changes on the atoms beside the Ge, and hardly on the Ge itself."]}, {"charges": "0/−1", "above_valence_edge_in_hse06_ev": 3.02, "below_conduction_edge_in_hse06_ev": 0.89, "above_valence_edge_in_r2scan_ev": 2.3, "notes_on_hse06": ["Here a carrier lies mainly on the film's atoms beyond the defect's first neighbours at charge −1, in a trap that the film has anyway or that the defect made."]}, {"charges": "−1/−2", "above_valence_edge_in_hse06_ev": 3.3, "below_conduction_edge_in_hse06_ev": 0.61, "above_valence_edge_in_r2scan_ev": 2.72, "notes_on_hse06": ["Here a carrier lies mainly on the film's atoms beyond the defect's first neighbours at charge −1 and −2, in a trap that the film has anyway or that the defect made."]}], "vertical_levels": [{"from_charge": "+1", "to_charge": "0", "above_valence_edge_in_hse06_ev": 1.18, "below_conduction_edge_in_hse06_ev": 2.74}, {"from_charge": "0", "to_charge": "+1", "above_valence_edge_in_hse06_ev": -0.28, "below_conduction_edge_in_hse06_ev": 4.19, "notes_on_hse06": ["Here it lies within the valence band."]}], "states_in_hse06": [{"charge": "+1", "unpaired_electrons": 1, "carriers": "on or beside the defect", "lowest_of_the_charges_tried_at_fermi_levels": "below 0.38 eV", "formation_energy_in_r2scan_ev": 3.07, "correction_included_in_hse06_ev": 0.29, "bonds_of_the_added_Ge": "N at 1.79, N at 1.79, N at 1.81, N at 1.84 Å", "atoms_with_most_spin": [{"atom": "N54", "spin": 0.77, "from_the_added_atom_angstrom": 1.8, "bonds": "Si at 1.69, Ge at 1.79 Å"}], "unpaired_electrons_tried_in_either_method": [1], "starts": {"HSE06": 3, "r²SCAN": 14}, "largest_force_ev_per_angstrom": 0.01, "relaxed_positions_of_atoms_that_moved_over_0.15_angstrom": {"N54": [1.02, 6.48, 2.01]}}, {"charge": "0", "unpaired_electrons": 0, "lowest_of_the_charges_tried_at_fermi_levels": "above 0.38 eV and below 3.02 eV", "formation_energy_in_r2scan_ev": 2.97, "bonds_of_the_added_Ge": "N at 1.72, N at 1.80, N at 1.84, N at 1.88 Å", "unpaired_electrons_tried_in_either_method": [0], "starts": {"HSE06": 1, "r²SCAN": 7}, "largest_force_ev_per_angstrom": 0.038, "relaxed_positions_of_atoms_that_moved_over_0.15_angstrom": {"N54": [1.04, 6.46, 2.0]}}, {"charge": "−1", "unpaired_electrons": 1, "carriers": "some trapped elsewhere in the film", "lowest_of_the_charges_tried_at_fermi_levels": "above 3.02 eV and below 3.30 eV", "formation_energy_in_r2scan_ev": 5.27, "correction_included_in_hse06_ev": 0.15, "bonds_of_the_added_Ge": "N at 1.72, N at 1.80, N at 1.83, N at 1.87 Å", "atoms_with_most_spin": [{"atom": "Si85", "spin": 0.56, "from_the_added_atom_angstrom": 7.4, "bonds": "N at 1.75, N at 1.78, N at 1.80 Å"}, {"atom": "N20", "spin": 0.13, "from_the_added_atom_angstrom": 6.2, "bonds": "Si at 1.72, Si at 1.73, Si at 1.74 Å"}, {"atom": "N19", "spin": 0.11, "from_the_added_atom_angstrom": 6.1, "bonds": "Si at 1.77, Si at 1.77, Si at 1.78 Å"}], "other_minima": [{"uncorrected_energy_over_this_in_hse06_ev": 0.34, "unpaired_electrons": 1}], "unpaired_electrons_tried_in_either_method": [1], "starts": {"HSE06": 2, "r²SCAN": 13}, "largest_force_ev_per_angstrom": 0.01, "relaxed_positions_of_atoms_that_moved_over_0.15_angstrom": {"N19": [3.59, 9.86, 8.92], "N20": [7.05, 7.88, 8.59], "N31": [5.11, 10.61, 7.01], "N54": [1.07, 6.48, 2.0], "Si85": [5.24, 9.46, 8.39]}}, {"charge": "−2", "unpaired_electrons": 0, "carriers": "some trapped elsewhere in the film", "lowest_of_the_charges_tried_at_fermi_levels": "above 3.30 eV", "formation_energy_in_r2scan_ev": 7.99, "correction_included_in_hse06_ev": 0.72, "bonds_of_the_added_Ge": "N at 1.73, N at 1.80, N at 1.83, N at 1.87 Å", "trapped_pairs": [{"what": "a pair of electrons", "mainly_on": [{"atom": "Si85", "share": 0.49, "from_the_added_atom_angstrom": 7.3, "bonds": "N at 1.86, N at 1.89, N at 1.93 Å"}, {"atom": "N19", "share": 0.11, "from_the_added_atom_angstrom": 6.1, "bonds": "Si at 1.74, Si at 1.75, Si at 1.89 Å"}]}], "other_minima": [{"uncorrected_energy_over_this_in_hse06_ev": 0.56, "unpaired_electrons": 2, "carriers": "some away from the defect"}], "unpaired_electrons_tried_in_either_method": [0, 2], "starts": {"HSE06": 2, "r²SCAN": 21}, "largest_force_ev_per_angstrom": 0.032, "relaxed_positions_of_atoms_that_moved_over_0.15_angstrom": {"N19": [3.51, 10.02, 8.96], "N20": [7.19, 7.79, 8.62], "N31": [5.08, 10.66, 6.99], "N34": [2.87, 1.68, 7.44], "N51": [7.66, 1.56, 10.75], "N54": [1.08, 6.49, 1.99], "N56": [9.15, 8.67, 10.1], "N58": [6.46, 10.21, 9.25], "Si75": [6.37, 1.36, 9.6], "Si85": [5.13, 9.28, 8.34], "Si107": [3.4, 10.58, 7.3]}}]}